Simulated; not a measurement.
{"formula": "LiCaCrF6", "space_group": "P-31c", "property": "infrared spectrum", "method": {"name": "r²SCAN+U (U = 1 eV on Cr), from the harmonic vibrations at Γ and the Born charges, with those charges from Berry phases, and with the electronic permittivity in HSE06", "program": "dft", "known_error": "In our tests of r²SCAN on 200 measured infrared and Raman lines of 41 crystals, half of the frequencies were within 1.6% and nine in ten within 7%, soft ones worst, but no intensity was compared with a measurement; none of those tests was on a magnet."}, "notes": ["In our tests HSE06's electronic permittivity was 5% below the measured one in MnO, and 7 to 25% below PBEsol+U's in four oxides.", "By symmetry, the optical modes are 3A1g + 8Eg, seen in Raman spectra alone; 5A2u + 9Eu, seen in infrared spectra alone; and 4A1u + 5A2g, seen in neither.", "Only a few kinds of bond are examined in naming a mode's motion, so it may also stretch others.", "The lines are at their harmonic, transverse frequencies. Stability away from Γ wasn't calculated. Intensities are areas, averaged over directions and for a mole of the formula as it's written. A relative one has the largest as 100, and is null where symmetry forbids the line. Brackets give the direction of the field that is absorbed. Only the main shares of the kinetic energy are given.", "The remaining notes are on the crystal's structure and ground state.", "In our tests on five chlorides and bromides, the gap in r²SCAN with a U was up to 1.5 eV too narrow. We have tested no fluoride, whose gap may be several eV too narrow.", "r²SCAN+U can choose the wrong magnetic order, or give one to a crystal that really has none."], "caution": "The crystal's structure or ground state is in some doubt; see the notes after the results.", "structure": {"cell": {"a": 5.085, "c": 9.791}, "sites": [["Li", "2c", "1/3", "2/3", 0.25], ["Ca", "2b", 0, 0, 0], ["Cr", "2d", "2/3", "1/3", 0.25], ["F", "12i", 0.0147, 0.3633, 0.6404]], "relaxed_in": "r²SCAN+U (U = 1 eV on Cr)", "starting_structure": "a calculated one from the Materials Project"}, "values": {"infrared_active_lines": 14, "strongest_line_cm-1": 514, "its_intensity_km_per_mol": 745, "total_intensity_km_per_mol": 2751, "highest_polar_longitudinal_frequency_cm-1": 651, "lines": [{"frequency_cm-1": 95, "symmetry": "Eg", "relative_intensity": null, "raman_active": true, "kinetic_energy": "F 70%, Cr 27%", "motion": "shifts CrF₆ groups"}, {"frequency_cm-1": 119, "symmetry": "A2g", "relative_intensity": null, "raman_active": false, "kinetic_energy": "F 71%, Cr 27%", "motion": "shifts CrF₆ groups"}, {"frequency_cm-1": 121, "symmetry": "Eu (⊥ c)", "relative_intensity": 3, "raman_active": false, "kinetic_energy": "F 85%", "motion": "turns CrF₆ groups"}, {"frequency_cm-1": 131, "symmetry": "A2u (∥ c)", "relative_intensity": 9, "raman_active": false, "kinetic_energy": "F 73%, Ca 26%", "motion": "turns CrF₆ groups"}, {"frequency_cm-1": 161, "symmetry": "Eg", "relative_intensity": null, "raman_active": true, "kinetic_energy": "F 98%", "motion": "turns CrF₆ groups"}, {"frequency_cm-1": 178, "symmetry": "Eu (⊥ c)", "relative_intensity": 14, "raman_active": false, "kinetic_energy": "F 72%, Ca 28%", "motion": "bends CrF₆ groups"}, {"frequency_cm-1": 187, "symmetry": "Eu (⊥ c)", "relative_intensity": 3, "raman_active": false, "kinetic_energy": "Ca 75%, F 23%"}, {"frequency_cm-1": 228, "symmetry": "A1u", "relative_intensity": null, "raman_active": false, "kinetic_energy": "Ca 58%, F 42%"}, {"frequency_cm-1": 231, "symmetry": "Eg", "relative_intensity": null, "raman_active": true, "kinetic_energy": "F 93%", "motion": "bends CrF₆ groups"}, {"frequency_cm-1": 236, "symmetry": "A2g", "relative_intensity": null, "raman_active": false, "kinetic_energy": "F 52%, Li 36%"}, {"frequency_cm-1": 239, "symmetry": "A1u", "relative_intensity": null, "raman_active": false, "kinetic_energy": "F 95%", "motion": "bends CrF₆ groups"}, {"frequency_cm-1": 248, "symmetry": "A2u (∥ c)", "relative_intensity": 0, "raman_active": false, "kinetic_energy": "F 37%, Li 35%, Cr 28%", "motion": "bends CrF₆ groups"}, {"frequency_cm-1": 251, "symmetry": "Eu (⊥ c)", "relative_intensity": 6, "raman_active": false, "kinetic_energy": "F 62%, Ca 25%", "motion": "bends CrF₆ groups"}, {"frequency_cm-1": 254, "symmetry": "A2g", "relative_intensity": null, "raman_active": false, "kinetic_energy": "F 75%, Cr 24%", "motion": "turns CrF₆ groups"}, {"frequency_cm-1": 257, "symmetry": "A1g", "relative_intensity": null, "raman_active": true, "kinetic_energy": "F 100%", "motion": "bends CrF₆ groups"}, {"frequency_cm-1": 276, "symmetry": "Eg", "relative_intensity": null, "raman_active": true, "kinetic_energy": "F 96%", "motion": "bends CrF₆ groups"}, {"frequency_cm-1": 280, "symmetry": "Eu (⊥ c)", "relative_intensity": 32, "raman_active": false, "kinetic_energy": "F 75%, Ca 24%", "motion": "bends CrF₆ groups"}, {"frequency_cm-1": 289, "symmetry": "A2u (∥ c)", "relative_intensity": 31, "raman_active": false, "kinetic_energy": "F 55%, Li 24%, Ca 21%"}, {"frequency_cm-1": 321, "symmetry": "A2g", "relative_intensity": null, "raman_active": false, "kinetic_energy": "Li 52%, F 48%"}, {"frequency_cm-1": 329, "symmetry": "A2u (∥ c)", "relative_intensity": 5, "raman_active": false, "kinetic_energy": "Ca 34%, Li 31%, F 31%"}, {"frequency_cm-1": 334, "symmetry": "A1g", "relative_intensity": null, "raman_active": true, "kinetic_energy": "F 100%", "motion": "bends CrF₆ groups"}, {"frequency_cm-1": 340, "symmetry": "Eg", "relative_intensity": null, "raman_active": true, "kinetic_energy": "F 76%", "motion": "bends CrF₆ groups"}, {"frequency_cm-1": 350, "symmetry": "Eu (⊥ c)", "relative_intensity": 35, "raman_active": false, "kinetic_energy": "F 60%, Li 19%", "motion": "bends CrF₆ groups"}, {"frequency_cm-1": 376, "symmetry": "A1u", "relative_intensity": null, "raman_active": false, "kinetic_energy": "F 71%, Ca 29%", "motion": "bends CrF₆ groups"}, {"frequency_cm-1": 389, "symmetry": "Eg", "relative_intensity": null, "raman_active": true, "kinetic_energy": "Li 82%, F 16%"}, {"frequency_cm-1": 392, "symmetry": "Eu (⊥ c)", "relative_intensity": 44, "raman_active": false, "kinetic_energy": "Li 74%, F 19%"}, {"frequency_cm-1": 453, "symmetry": "Eu (⊥ c)", "relative_intensity": 18, "raman_active": false, "kinetic_energy": "F 96%", "motion": "stretches Cr–F antisymmetrically"}, {"frequency_cm-1": 455, "symmetry": "Eg", "relative_intensity": null, "raman_active": true, "kinetic_energy": "F 97%", "motion": "stretches Cr–F antisymmetrically"}, {"frequency_cm-1": 514, "symmetry": "Eu (⊥ c)", "relative_intensity": 100, "raman_active": false, "kinetic_energy": "F 54%, Cr 43%", "motion": "stretches Cr–F antisymmetrically"}, {"frequency_cm-1": 521, "symmetry": "Eg", "relative_intensity": null, "raman_active": true, "kinetic_energy": "F 55%, Cr 43%", "motion": "stretches Cr–F antisymmetrically"}, {"frequency_cm-1": 532, "symmetry": "A2u (∥ c)", "relative_intensity": 69, "raman_active": false, "kinetic_energy": "F 51%, Cr 43%", "motion": "stretches Cr–F antisymmetrically"}, {"frequency_cm-1": 551, "symmetry": "A1g", "relative_intensity": null, "raman_active": true, "kinetic_energy": "F 100%", "motion": "stretches Cr–F symmetrically"}, {"frequency_cm-1": 564, "symmetry": "A1u", "relative_intensity": null, "raman_active": false, "kinetic_energy": "F 92%", "motion": "stretches Cr–F symmetrically"}, {"frequency_cm-1": 638, "symmetry": "A2g", "relative_intensity": null, "raman_active": false, "kinetic_energy": "F 54%, Cr 36%", "motion": "stretches Cr–F antisymmetrically"}]}, "ground_state": {"method": "r²SCAN+U", "program": "dft", "energy_above_hull_meV_per_atom": 0, "magnetic_order": "ferromagnetic", "kind_of_order_is_decided_in_this_method": false}, "notes_on_the_results": {"notes": ["The Born charges, as means over directions and each element's atoms, are 1.06 for Li, 2.49 for Ca, 2.99 for Cr and −1.09 for F. A line's dipole needn't follow from the mean Born charges, since their principal values run from −1.75 to −0.64 for F.", "The remaining notes are on the crystal's structure and ground state.", "The magnetic order is undecided, since the lowest states are too close to rank with confidence.", "The gap depends on the order: in r²SCAN+U and on the same k-points, another state, with opposed spins and no net moment, has a gap that is 0.06 eV wider."]}, "run_times": {"this_property": ["r²SCAN+U finite-difference Γ-point phonons with their ground state (18 atoms, 48 k-points, spin-polarised): 50 s on 16 vCPUs (AMD EPYC).", "r²SCAN+U single point with Berry-phase polarisation (18 atoms, 75 k-points, spin-polarised): 14 s on 4 vCPUs (AMD EPYC).", "r²SCAN+U single point with Berry-phase polarisation, 9 runs (18 atoms, 75 k-points, spin-polarised): 14 to 20 s each on 16 vCPUs (AMD EPYC), summing to 2.5 min.", "HSE06 single point (18 atoms, 12 k-points, spin-polarised): 15 s on 16 vCPUs (AMD EPYC).", "HSE06 DFPT permittivity and Born charges with their ground state (18 atoms, 12 k-points, further k-points of its own for the field's response, spin-polarised): 2.2 min on 16 vCPUs (AMD EPYC).", "Together these used 93 vCPU-minutes."]}}